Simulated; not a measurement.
{"material": "amorphous Ta₅₈Nb₄₂ oxide", "family": "optical oxide films and glasses", "design": {"base": "Ta", "second": "Nb", "second_percent": 42, "third": null, "third_percent": 0, "fourth": null, "fourth_percent": 0}, "nominal_atomic_percent": {"Nb": 12.0, "O": 71.43, "Ta": 16.57}, "method": "One cell of this glass, which learned potentials quenched from the melt and DFT then relaxed. One cell's values scatter about the glass's. Springs kept the hot anions from pairing. So fast a quench leaves more disorder than a real glass has, and the composition may really crystallise or unmix. VASP then calculated the cells in r²SCAN+rVV10 at one k-point, without spin. A cell counts as relaxed if no force is over 0.15 eV/Å. A learned potential proposes how the ions follow a strain or a field, and directions in which it slides are pinned. That can leave one cell's modulus a fifth too high. The moduli are Voigt's averages, an upper bound. Neighbours are counted within 1.32 times the cation's usual distance to its three nearest anions, and their means are over the cations. The mean bond length averages each kind of bond's median. The formation energy is from the elements' crystals and molecules, whose runs had their own cutoff and k-meshes, with no correction. The electrons' responses are plain r²SCAN's. The spectrum is of independent electrons on a finer mesh, with the empty bands raised by HSE06's shift. Tauc's line is fitted where α is 30,000 to 200,000 per cm, and no gap is given where it ends well below the cells' lowest transitions. The index is at 633 nm, from ε∞ in a finite field, with that spectrum's dispersion.", "check_against_measurements": {"summary": "Against measurements on dense films and bulk glasses of oxides and oxynitrides, this method's mean error, and its root-mean-square error in a change, were: density 1% low and 5% (45 cases); Young's modulus 18% low and 21% (29 cases); index 1% high and 3% (34 cases); dielectric constant κ 3% low and 37% (76 cases); Tauc gap 13% low and 23% (31 cases, and 1 with no value). Over amorphous materials of all sorts, they were 1% high and 2% for 50 bond lengths, and 1% high and 13% for 53 coordination numbers. No formation energy or thermal conductivity was compared.", "properties": {"density": {"bar": "met", "least_change_taken_as_resolved": "12%"}, "Young's modulus": {"bar": "missed, with an error in a change of 21% (23% among films), against a bar of 11% and 64% for predicting no change", "least_change_taken_as_resolved": "26%"}, "refractive index": {"bar": "missed, with an error in a change of 4.1% among films, against a bar of 3.5% and 19% for predicting no change", "least_change_taken_as_resolved": "7%"}, "dielectric constant κ": {"bar": "missed, with an error in a change of 37% (45% among films), against a bar of 15% and 90% for predicting no change", "least_change_taken_as_resolved": "57%"}, "Tauc gap": {"bar": "missed, with an error in a change of 23%, against a bar of 9% and 39% for predicting no change", "least_change_taken_as_resolved": "26%"}, "mean bond length": {"bar": "missed, with an error in a change of 2.7% among films, against a bar of 2% and 22% for predicting no change", "least_change_taken_as_resolved": "4%"}, "mean coordination number": {"bar": "missed, with an error in a change of 13% (15% among films), against a bar of 10% and 69% for predicting no change", "least_change_taken_as_resolved": "17%"}}}, "atoms_in_the_cell": {"Nb": 12, "O": 70, "Ta": 16}, "density_g_per_cm3": 5.561, "youngs_modulus_gpa": 75.051, "mean_coordination": 5.321, "mean_bond_length_angstrom": 1.938, "formation_energy_ev_per_atom": -2.935, "static_dielectric_constant": 18.814, "refractive_index": 2.063, "tauc_gap_ev": 4.391, "bulk_modulus_gpa": 46.405, "shear_modulus_gpa": 30.497, "electronic_dielectric_constant": 4.058, "hse06_gap_between_levels_at_gamma_ev": 4.256, "failures": [], "structure_from_the_learned_potential": {"cubic_cell_side_angstrom": 11.522, "positions_angstrom": {"Nb": [[9.098, 0.592, 3.578], [9.342, 9.642, 1.488], [4.78, 0.44, 10.074], [5.989, 0.353, 2.0], [7.795, 11.21, 6.96], [7.113, 4.114, 10.511], [4.424, 10.269, 4.262], [1.896, 5.306, 9.82], [9.714, 4.543, 1.377], [10.643, 1.916, 6.488], [1.562, 8.697, 4.52], [7.763, 4.04, 4.561]], "O": [[5.683, 6.807, 6.361], [8.224, 2.186, 3.668], [0.644, 8.002, 3.081], [8.197, 11.069, 4.931], [4.402, 4.498, 1.939], [0.399, 1.691, 11.292], [5.112, 10.285, 6.038], [6.482, 5.286, 3.872], [1.206, 7.257, 5.757], [9.954, 6.048, 7.847], [9.747, 1.32, 9.699], [10.624, 6.094, 1.424], [10.483, 0.499, 2.187], [3.632, 1.725, 10.788], [2.886, 3.689, 4.288], [7.603, 9.317, 6.606], [5.479, 1.857, 8.903], [2.841, 4.498, 11.267], [1.529, 11.359, 1.388], [6.5, 3.039, 5.523], [6.255, 0.115, 11.246], [4.448, 8.043, 8.194], [10.47, 1.043, 4.852], [3.245, 8.939, 5.523], [7.874, 3.829, 8.644], [1.18, 3.62, 9.418], [2.096, 10.088, 7.642], [7.973, 5.256, 6.052], [6.381, 0.806, 6.731], [9.106, 10.805, 11.429], [10.215, 3.944, 10.912], [7.652, 11.144, 8.905], [10.904, 8.69, 0.885], [9.556, 3.468, 5.743], [1.771, 5.87, 2.177], [5.41, 3.878, 10.994], [2.172, 8.442, 0.754], [1.079, 6.043, 8.176], [3.583, 5.779, 9.105], [10.949, 3.176, 1.822], [5.411, 8.691, 3.828], [7.741, 7.712, 4.456], [9.596, 9.711, 3.451], [1.025, 2.284, 6.138], [3.131, 0.233, 4.645], [5.212, 4.368, 7.498], [8.086, 8.506, 1.319], [3.607, 10.623, 11.039], [1.142, 1.656, 3.549], [0.957, 6.443, 10.985], [2.801, 9.526, 3.182], [9.017, 1.154, 7.074], [5.692, 0.218, 3.825], [0.648, 10.12, 5.308], [6.497, 5.903, 9.426], [4.642, 10.526, 1.916], [4.048, 6.481, 4.026], [7.685, 2.337, 10.975], [9.901, 10.246, 6.633], [8.897, 4.592, 3.043], [10.551, 3.28, 8.014], [2.326, 2.562, 1.528], [0.03, 0.587, 7.769], [7.852, 11.422, 2.088], [3.791, 2.129, 6.406], [4.557, 10.879, 8.564], [10.172, 7.766, 5.774], [11.459, 8.696, 8.164], [8.013, 4.909, 0.396], [5.276, 1.976, 1.578]], "Ta": [[5.969, 7.001, 4.566], [11.092, 2.689, 9.957], [5.43, 2.497, 7.074], [2.853, 10.129, 1.151], [8.22, 0.54, 10.427], [11.442, 7.125, 7.191], [5.177, 6.139, 8.186], [2.386, 1.946, 4.934], [0.663, 7.297, 1.21], [0.551, 1.572, 1.732], [9.08, 4.481, 7.402], [8.9, 9.018, 5.195], [3.891, 9.578, 7.346], [3.823, 3.134, 0.579], [0.194, 10.373, 7.174], [3.186, 5.139, 3.12]]}}, "structure_relaxed_by_dft": {"cubic_cell_side_angstrom": 11.528, "positions_angstrom": {"Nb": [[9.111, 0.586, 3.572], [9.372, 9.654, 1.471], [4.769, 0.462, 10.094], [5.999, 0.361, 2.011], [7.762, 11.192, 6.956], [7.11, 4.114, 10.504], [4.437, 10.269, 4.259], [1.891, 5.301, 9.815], [9.72, 4.542, 1.368], [10.635, 1.902, 6.51], [1.554, 8.708, 4.534], [7.774, 4.027, 4.558]], "O": [[5.719, 6.815, 6.369], [8.223, 2.181, 3.655], [0.653, 8.023, 3.081], [8.203, 11.066, 4.935], [4.405, 4.496, 1.965], [0.388, 1.667, 11.3], [5.141, 10.303, 6.055], [6.503, 5.289, 3.859], [1.221, 7.274, 5.769], [9.943, 6.053, 7.861], [9.728, 1.329, 9.693], [10.665, 6.074, 1.448], [10.485, 0.485, 2.181], [3.624, 1.764, 10.779], [2.863, 3.691, 4.31], [7.602, 9.3, 6.597], [5.503, 1.877, 8.923], [2.829, 4.514, 11.285], [1.535, 11.357, 1.402], [6.481, 3.066, 5.521], [6.258, 0.138, 11.252], [4.462, 8.068, 8.198], [10.468, 1.047, 4.855], [3.254, 8.974, 5.513], [7.84, 3.811, 8.625], [1.198, 3.599, 9.408], [2.088, 10.09, 7.62], [7.99, 5.267, 6.036], [6.383, 0.837, 6.742], [9.112, 10.808, 11.42], [10.252, 3.929, 10.912], [7.636, 11.143, 8.905], [10.925, 8.684, 0.877], [9.531, 3.444, 5.752], [1.794, 5.898, 2.181], [5.407, 3.881, 11.015], [2.204, 8.44, 0.758], [1.057, 6.026, 8.181], [3.569, 5.801, 9.104], [10.941, 3.159, 1.816], [5.43, 8.704, 3.834], [7.762, 7.726, 4.436], [9.611, 9.744, 3.441], [1.013, 2.255, 6.167], [3.16, 0.247, 4.647], [5.192, 4.392, 7.501], [8.114, 8.513, 1.334], [3.625, 10.668, 11.068], [1.141, 1.642, 3.56], [0.958, 6.456, 10.982], [2.81, 9.534, 3.188], [9.028, 1.094, 7.076], [5.729, 0.216, 3.833], [0.647, 10.144, 5.316], [6.502, 5.911, 9.428], [4.663, 10.528, 1.928], [4.072, 6.481, 4.054], [7.69, 2.35, 10.976], [9.899, 10.221, 6.631], [8.9, 4.584, 3.031], [10.537, 3.278, 8.008], [2.309, 2.571, 1.531], [0.013, 0.572, 7.801], [7.86, 11.43, 2.076], [3.779, 2.13, 6.439], [4.521, 10.923, 8.571], [10.187, 7.756, 5.762], [11.448, 8.689, 8.178], [8.04, 4.92, 0.363], [5.244, 1.968, 1.584]], "Ta": [[5.99, 6.997, 4.567], [11.114, 2.665, 9.947], [5.426, 2.515, 7.089], [2.867, 10.13, 1.171], [8.205, 0.538, 10.429], [11.439, 7.123, 7.191], [5.181, 6.162, 8.193], [2.381, 1.944, 4.958], [0.68, 7.296, 1.2], [0.559, 1.566, 1.739], [9.067, 4.488, 7.405], [8.921, 9.028, 5.184], [3.905, 9.606, 7.345], [3.822, 3.156, 0.587], [0.189, 10.365, 7.188], [3.188, 5.144, 3.147]]}}, "run_times": ["melt and quench on the learned potential PET-MAD-S 1.6 (with VASP's single points, to correct its pressure), 2 runs (98 atoms): 5,675 to 8,318 s each on 4 vCPUs (AMD EPYC).", "r²SCAN+rVV10 relaxation in VASP, 6 runs (98 atoms): 433 to 1,427 s each on 16 vCPUs (AMD EPYC, Intel Xeon).", "r²SCAN response to a field in VASP, 4 runs (98 atoms): 1,511 to 2,207 s each on 16 vCPUs (AMD EPYC, Intel Xeon).", "r²SCAN response to a field in VASP (again, by damped steps, as the Born charges had missed their sum rule), 3 runs (98 atoms): 3,010 to 7,017 s each on 16 vCPUs (AMD EPYC, Intel Xeon).", "r²SCAN+rVV10 force constants in VASP, 4 runs (98 atoms): 522 to 854 s each on 16 vCPUs (AMD EPYC, Intel Xeon).", "r²SCAN+rVV10 elastic constants in VASP, 6 runs (98 atoms): 899 to 1,463 s each on 16 vCPUs (AMD EPYC, Intel Xeon).", "HSE06 levels in VASP, 4 runs (98 atoms): 217 to 426 s each on 16 vCPUs (AMD EPYC, Intel Xeon).", "r²SCAN optical spectrum in VASP, 4 runs (98 atoms): 503 to 1,231 s each on 16 vCPUs (AMD EPYC, Intel Xeon).", "melt and quench on the learned potential PET-MAD-S 1.6, 4 runs (98 atoms): 7,927 to 10,199 s each on 4 vCPUs (AMD EPYC)."]}